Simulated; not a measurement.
{"fragment": "CH2CH", "formula": "C2H3", "face": "ε-TaN(10-11)", "about": "Part of a network of reactions for the thermal atomic layer deposition of TaN on itself. The slab was cut from the crystal at rev-vdW-DF2's lattice (a = 5.210, c = 2.913 Å), and is 9.2 Å thick, with its lowest 58% of atoms held and N outermost. In rev-vdW-DF2 it had the lowest surface energy of 12 endings with the film's own formula, of 4 low-index faces that aren't polar, each in its smallest cell. In rev-vdW-DF2's tests of this slab with Cl, CO and an adatom, a finer k-mesh than the energies' moved an energy of adsorption by up to 0.02 eV (0.7%), a wider cell (where the site was the same) by 0.006 eV (0.3%), and more held layers by 0.03 eV (1.1%), where the percentages are of those energies' mean size. Vibrations are taken on a rigid slab, so by the reduced mass the stretch of a bond to one of its N, other than H's, can be a quarter or more too low. The film is taken to be this form of the crystal, though it may grow in another, or be amorphous.", "method": "Plane-wave PAW DFT. rev-vdW-DF2 made the structures and vibrations, from starts that learned potentials proposed, and r²SCAN+rVV10, optB88-vdW and RPBE are single points on those structures. optB88-vdW is close kin to rev-vdW-DF2, so their agreement shows little, and RPBE has no dispersion, so it binds large fragments too weakly. A star marks what is adsorbed. Each fragment is alone in its cell on a clean face, where a film that grows is crowded and rough. Energies are electronic, with no zero-point energy unless they say so. The slab is Ta48N48, with its lowest 56 atoms held, in a cell of 1.12 nm² by 25 Å, with a dipole correction. Its k-mesh is 2×2 shifted for structures and 3×3 shifted for energies, which are extrapolated from a Gaussian smearing of 0.2 eV. Each energy had a search for lower electronic states. rev-vdW-DF2's also tested for a magnet, and the other methods have spin only where it found one. Free molecules and solids were relaxed in rev-vdW-DF2 too, in cells and meshes of their own, and each method has one cutoff for them and the slab. Atoms count as bonded within 1.22 times the sum of their covalent radii plus 0.1 Å, and hollows of different stacking aren't told apart. Wavenumbers are with the slab held still, so by the reduced mass the stretch of a bond to one of its atoms is too low, by up to about half where that atom is much the lighter.", "search": "The learned potential PET-MAD relaxed 40 starts, which were made by docking it at random sites. It then tried 16 changes to the lowest. Another learned potential relaxed 96 more starts. DFT relaxed 5 of the proposed structures.", "known_errors": ["Against 9 binding energies of H, O and small molecules on Ru, Rh and Ir, derived from measurements, the mean absolute error was 0.33 eV (29% of the mean size) in rev-vdW-DF2, 0.49 (43%) in r²SCAN+rVV10, 0.33 (29%) in optB88-vdW and 0.29 (25%) in RPBE. In rev-vdW-DF2, all of them were too strong. RPBE's error is mostly that of NH₃ and two alkanes, which it binds too weakly or not at all. In rev-vdW-DF2, 7 differences between them of over 0.2 eV (0.61 on average) were 25% off, and 100% had the right sign. So rev-vdW-DF2 missed our pass mark (0.2 eV and 25%, with differences under 50% off and 85% right in sign). Trends between faces are barely tested. No measured case had a halogen, a precursor or a large ligand, or was on Mo or a compound.", "A random 75 early fragments were searched again, about three times as hard and from another seed. In rev-vdW-DF2 that found a state over 0.1 eV lower (3% of a mean formation energy) in 6 of them, by at most 0.8 eV. The larger ones among them had had about 50 to 65 starts on PET-MAD, where later ones have 112."], "first_starts_that_became_something_else_on_PET-MAD": {"C2H2* + H*": 3}, "formation_energy_eV": {"reaction": "2 CH4(g) → CH2CH* + 2.5 H2(g)", "rev-vdW-DF2": 0.81, "r²SCAN+rVV10": 0.81, "optB88-vdW": 0.82, "RPBE": 1.76, "range": "0.95 eV, 90% of their mean size (0.01 eV without RPBE)", "signs": "agree"}, "in_rev-vdW-DF2": {"bonded": "C to 3 Ta; C to 2 Ta; H to 1 Ta", "bonds_to_the_slab_Å": {"C1–Ta(s)": [2.18, 2.45, 2.55], "C3–Ta(s)": [2.34, 2.35], "H5–Ta(s)": [2.12]}, "own_bonds_Å": {"C1–H2": 1.13, "C1–C3": 1.48, "C3–H4": 1.1, "C3–H5": 1.15}, "bader_charge_e": -1.2, "bader_charges_e": {"C1": -0.69, "H2": -0.04, "C3": -0.45, "H4": 0.05, "H5": -0.06}, "work_function_eV": {"clean": 4.28, "with_it": 4.14}, "d_band_centre_of_the_bonded_atoms_when_clean_eV": 0.9, "largest_move_of_a_slab_atom_Å": 0.12, "wavenumbers_cm-1": "238 277 346 454 516 657 731 934 982 1066 1142 1401 2438 2659 2961", "poses_and_their_eV_above_it_on_the_structures_mesh": [["C to 3 Ta; C to 2 Ta; H to 1 Ta", 0.0], ["C to 2 Ta (×2); H to 1 Ta", 0.05], ["C to 3 Ta; C to 2 Ta; H to 1 Ta", 0.1], ["C to 3 Ta; C to 1 Ta", 0.21], ["C to 3 Ta; H to 1 Ta; C to 1 Ta", 0.3]], "structure_Å": "C1 0.00 0.00 0.52; H2 0.01 -0.84 1.27; C3 0.91 1.11 0.87; H4 1.76 0.89 1.54; H5 0.41 2.01 1.37; Ta(s) 1.75 0.29 -1.17; Ta(s) -1.70 0.25 -0.83; Ta(s) 0.53 -2.26 -0.54; Ta(s) 0.50 2.93 -0.54"}, "run_times": ["a search for a fragment's poses with the learned potential PET-MAD (101 atoms): 204 s on 16 vCPUs (Intel Xeon).", "relaxations with a learned potential, and not DFT (101 atoms): 20 s on one shared H100.", "rev-vdW-DF2 relaxation of a slab, 6 runs (96 to 101 atoms): 72 to 537 s each on 16 vCPUs (AMD EPYC, Intel Xeon).", "rev-vdW-DF2 single point on a slab, with a search for lower electronic states, 4 runs (96 to 101 atoms): 51 to 2,199 s each on 16 vCPUs (Intel Xeon).", "r²SCAN+rVV10 single point on a slab, with a search for lower electronic states, 2 runs (96 to 101 atoms): 282 to 514 s each on 16 vCPUs (AMD EPYC, Intel Xeon).", "optB88-vdW single point on a slab, with a search for lower electronic states, 2 runs (96 to 101 atoms): 78 to 398 s each on 16 vCPUs (AMD EPYC, Intel Xeon).", "RPBE single point on a slab, with a search for lower electronic states, 2 runs (96 to 101 atoms): 153 to 238 s each on 16 vCPUs (Intel Xeon).", "rev-vdW-DF2 force constants of an adsorbate by finite differences in the DFT code (101 atoms): 827 s on 16 vCPUs (AMD EPYC)."]}